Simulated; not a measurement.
{"material": "amorphous B₇₃N₂₇ at 2.450 g/cm³", "family": "covalent amorphous films", "design": {"base": "B", "second": "N", "second_percent": 27, "third": null, "third_percent": 0, "fourth": null, "fourth_percent": 0, "packing": 81}, "nominal_atomic_percent": {"B": 73.0, "N": 27.0}, "method": "One cell of this glass, which learned potentials quenched from the melt and DFT then relaxed. One cell's values scatter about the glass's. Springs hindered gas molecules from forming while it was hot, and where there is Si they also hinder any O from bonding to C or H. The density is an input. So fast a quench leaves far more dangling bonds than a real film has, and the composition may really crystallise or unmix. VASP then calculated the cells in r²SCAN+rVV10 at one k-point, without spin. A cell counts as relaxed if no force is over 0.15 eV/Å. A learned potential proposes how the ions follow a strain or a field, and directions in which it slides are pinned. That can leave one cell's modulus a fifth too high. The moduli are Voigt's averages, an upper bound. Neighbours are counted within 0.4 Å of the sum of their covalent radii but not across four-membered rings, and their means are over the atoms other than hydrogen. The mean bond length averages each kind of bond's median, and leaves out bonds to hydrogen. The formation energy is from the elements' crystals and molecules, whose runs had their own cutoff and k-meshes, with no correction. The electrons' responses are plain r²SCAN's. The spectrum is of independent electrons on a finer mesh, with the empty bands raised by HSE06's shift. The index is at 633 nm, from ε∞ in a finite field, with that spectrum's dispersion. A defect's absorption can pull a cell's index below √ε∞.", "check_against_measurements": {"summary": "Against measurements on deposited films, at their measured densities, this method's mean error, and its root-mean-square error in a change, were: Young's modulus 15% high and 31% (9 cases, and 4 with no value); index 31% high and 76% (10 cases, and 7 with no value); dielectric constant κ 4% low and 23% (13 cases, and 1 with no value). Over amorphous materials of all sorts, they were 1% high and 2% for 50 bond lengths, and 1% high and 13% for 53 coordination numbers. The index did no better than predicting no change. No formation energy or thermal conductivity was compared.", "properties": {"Young's modulus": {"bar": "missed, with an error in a change of 31%, against a bar of 22% and 143% for predicting no change", "least_change_taken_as_resolved": "37%"}, "dielectric constant κ": {"bar": "missed, with an error in a change of 23%, against a bar of 15% and 40% for predicting no change", "least_change_taken_as_resolved": "27%"}, "mean bond length": {"bar": "missed, with an error in a change of 2.7% among films, against a bar of 2% and 22% for predicting no change", "least_change_taken_as_resolved": "4%"}, "mean coordination number": {"bar": "missed, with an error in a change of 13% (15% among films), against a bar of 10% and 69% for predicting no change", "least_change_taken_as_resolved": "17%"}}, "failed": {"refractive index": "an error in a change of 76%, against a bar of 3.5% and 18% for predicting no change"}}, "atoms_in_the_cell": {"B": 73, "N": 27}, "density_g_per_cm3": 2.45, "youngs_modulus_gpa": 309.338, "mean_coordination": 4.38, "mean_bond_length_angstrom": 1.661, "formation_energy_ev_per_atom": -0.346, "pressure_gpa": -0.086, "bulk_modulus_gpa": 186.968, "shear_modulus_gpa": 126.338, "electronic_dielectric_constant": 7.783, "hse06_gap_between_levels_at_gamma_ev": 1.165, "failures": [], "structure_from_the_learned_potential": {"cubic_cell_side_angstrom": 9.249, "positions_angstrom": {"B": [[6.974, 0.831, 3.952], [7.451, 7.316, 1.19], [4.768, 6.933, 1.825], [3.748, 4.814, 3.547], [5.138, 3.669, 3.867], [6.401, 4.087, 2.724], [6.802, 7.711, 7.683], [7.895, 7.514, 5.028], [2.151, 8.529, 2.304], [1.021, 5.184, 4.717], [3.865, 6.142, 4.685], [1.966, 6.961, 2.759], [2.101, 4.192, 3.426], [9.208, 1.054, 5.362], [3.634, 6.53, 2.999], [8.516, 2.184, 3.154], [6.351, 7.0, 2.507], [8.001, 3.995, 5.299], [0.356, 0.828, 7.693], [7.94, 3.689, 3.429], [6.368, 8.527, 5.293], [5.009, 0.697, 2.63], [2.333, 1.815, 8.566], [4.296, 7.558, 0.189], [4.817, 3.952, 2.246], [4.16, 3.203, 8.793], [3.538, 8.603, 1.363], [6.103, 2.954, 6.828], [5.407, 7.836, 6.74], [1.049, 6.839, 4.232], [1.001, 6.249, 7.642], [6.68, 4.481, 4.312], [2.577, 5.4, 2.192], [6.132, 7.566, 0.147], [6.683, 2.794, 8.939], [7.341, 5.702, 1.774], [0.445, 8.131, 0.047], [2.707, 4.624, 7.275], [6.427, 7.285, 4.119], [6.825, 5.999, 5.128], [9.012, 5.368, 7.034], [5.313, 8.613, 8.373], [4.123, 1.371, 6.903], [4.927, 2.215, 4.579], [0.521, 1.245, 0.881], [3.518, 9.111, 4.889], [1.537, 1.68, 3.621], [0.969, 5.518, 2.941], [2.694, 4.6, 4.956], [2.84, 7.52, 4.301], [5.703, 5.409, 1.69], [7.132, 1.326, 1.477], [6.765, 5.965, 0.177], [7.885, 6.733, 6.578], [8.129, 4.032, 7.698], [5.804, 0.852, 5.076], [3.833, 8.341, 7.231], [5.811, 5.128, 8.096], [3.093, 4.621, 0.72], [8.76, 4.674, 2.184], [2.654, 2.57, 1.624], [9.069, 6.179, 1.694], [2.28, 6.232, 5.453], [5.107, 0.811, 0.098], [2.721, 7.304, 7.884], [8.573, 3.39, 1.034], [5.067, 6.059, 0.153], [1.772, 2.476, 6.204], [6.132, 6.231, 6.769], [7.415, 5.72, 7.859], [0.118, 9.028, 3.643], [5.28, 6.8, 5.347], [7.753, 8.522, 6.514]], "N": [[3.889, 3.347, 1.169], [8.937, 7.406, 1.03], [4.382, 0.557, 1.372], [3.473, 0.248, 6.294], [1.398, 1.83, 7.477], [1.354, 7.353, 8.46], [8.44, 0.942, 4.052], [8.792, 0.404, 6.57], [3.084, 4.26, 8.581], [2.12, 2.766, 2.948], [8.004, 3.368, 8.976], [7.435, 3.367, 6.549], [0.19, 0.288, 9.058], [9.202, 4.712, 5.624], [2.377, 6.037, 6.98], [6.349, 1.615, 0.33], [8.58, 1.926, 1.654], [6.454, 0.809, 2.62], [5.595, 3.554, 8.172], [1.257, 0.334, 2.914], [1.833, 1.887, 0.671], [3.801, 1.821, 8.277], [2.636, 3.678, 6.169], [4.427, 0.823, 4.073], [9.164, 7.8, 4.272], [1.163, 1.803, 5.057], [5.259, 1.944, 6.133]]}}, "structure_relaxed_by_dft": {"cubic_cell_side_angstrom": 9.249, "positions_angstrom": {"B": [[6.9, 0.899, 3.968], [7.597, 7.373, 1.266], [4.843, 6.872, 1.819], [3.767, 4.854, 3.513], [5.161, 3.664, 3.878], [6.438, 4.084, 2.718], [6.977, 7.458, 7.753], [7.914, 7.538, 5.017], [2.031, 8.502, 2.179], [1.022, 5.141, 4.689], [3.894, 6.2, 4.686], [1.984, 6.98, 2.751], [2.106, 4.195, 3.405], [9.176, 1.004, 5.353], [3.665, 6.544, 2.989], [8.41, 2.214, 3.133], [6.44, 7.162, 2.447], [8.005, 3.962, 5.285], [0.355, 0.847, 7.725], [7.927, 3.717, 3.435], [6.352, 8.556, 5.312], [4.919, 0.762, 2.659], [2.308, 1.858, 8.588], [4.261, 7.52, 0.265], [4.835, 3.947, 2.262], [4.16, 3.216, 8.797], [3.445, 8.655, 1.296], [6.069, 2.994, 6.808], [5.596, 7.883, 6.877], [1.049, 6.849, 4.21], [1.016, 6.192, 7.622], [6.672, 4.538, 4.281], [2.585, 5.411, 2.181], [6.014, 7.633, 0.509], [6.661, 2.792, 8.94], [7.439, 5.716, 1.619], [0.496, 8.131, 9.24], [2.713, 4.583, 7.251], [6.418, 7.373, 4.109], [6.837, 6.045, 5.067], [9.034, 5.349, 6.994], [5.231, 8.587, 8.526], [4.128, 1.353, 6.942], [4.867, 2.218, 4.607], [0.571, 1.152, 1.05], [3.476, 9.105, 4.937], [1.526, 1.678, 3.589], [0.976, 5.521, 2.93], [2.746, 4.587, 4.934], [2.795, 7.526, 4.308], [5.826, 5.353, 1.714], [7.065, 1.334, 1.466], [6.838, 6.164, 0.065], [7.931, 6.656, 6.478], [8.064, 4.067, 7.708], [5.76, 0.866, 5.122], [3.908, 8.298, 7.283], [5.806, 5.135, 8.064], [3.055, 4.622, 0.71], [8.795, 4.657, 2.084], [2.689, 2.551, 1.625], [9.151, 6.132, 1.584], [2.284, 6.201, 5.414], [4.97, 0.877, 0.071], [2.677, 7.267, 7.717], [8.564, 3.339, 1.007], [5.116, 6.053, 0.207], [1.754, 2.46, 6.174], [6.127, 6.175, 6.735], [7.455, 5.718, 7.823], [0.015, 9.043, 3.531], [5.303, 6.879, 5.393], [7.755, 8.469, 6.57]], "N": [[3.908, 3.373, 1.172], [9.056, 7.431, 1.029], [4.266, 0.595, 1.411], [3.504, 0.201, 6.369], [1.391, 1.857, 7.473], [1.377, 7.342, 8.385], [8.376, 0.952, 4.04], [8.768, 0.383, 6.598], [3.048, 4.238, 8.572], [2.131, 2.759, 2.947], [7.989, 3.334, 8.95], [7.403, 3.374, 6.526], [0.253, 0.283, 9.086], [0.006, 4.6, 5.619], [2.384, 5.996, 6.934], [6.276, 1.614, 0.305], [8.513, 1.907, 1.645], [6.367, 0.875, 2.637], [5.574, 3.574, 8.175], [1.113, 0.366, 2.696], [1.824, 1.923, 0.688], [3.822, 1.794, 8.344], [2.659, 3.643, 6.131], [4.364, 0.832, 4.125], [9.16, 7.843, 4.23], [1.169, 1.713, 5.027], [5.215, 1.962, 6.153]]}}, "run_times": ["melt and quenches on learned NEPs in LAMMPS, and an anneal on PET-MAD-S 1.6, 6 runs (100 atoms): 5,503 to 5,598 s each on 4 vCPUs (AMD EPYC).", "r²SCAN+rVV10 relaxation in VASP, 5 runs (100 atoms): 451 to 1,183 s each on 16 vCPUs (AMD EPYC, Intel Xeon).", "r²SCAN response to a field in VASP, 4 runs (100 atoms): 499 to 1,156 s each on 16 vCPUs (AMD EPYC, Intel Xeon).", "r²SCAN+rVV10 force constants in VASP, 3 runs (100 atoms): 397 to 798 s each on 16 vCPUs (AMD EPYC, Intel Xeon).", "r²SCAN+rVV10 elastic constants in VASP, 5 runs (100 atoms): 495 to 911 s each on 16 vCPUs (AMD EPYC, Intel Xeon).", "HSE06 levels in VASP, 4 runs (100 atoms): 39 to 99 s each on 16 vCPUs (AMD EPYC, Intel Xeon).", "r²SCAN optical spectrum in VASP, 4 runs (100 atoms): 155 to 304 s each on 16 vCPUs (Intel Xeon).", "r²SCAN+rVV10 force constants in VASP, with no result: 389 s on 16 vCPUs (AMD EPYC)."]}